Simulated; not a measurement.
{"material": "amorphous Si₀.₇Al₀.₃O₁.₈₅ on monolayer MoTe₂", "family": "amorphous insulators on monolayer channels", "design": {"channel": "MoTe2", "host": "Si", "guest": "Al", "share": 0.3, "nitrogen": 0}, "what": "one cell of amorphous Si₀.₇Al₀.₃O₁.₈₅", "formula": "Al12O74Si28", "method": "Quenched from the melt with the learned potential PET-MAD, which also gave the vibrations, and relaxed with its cell in r²SCAN (our DFT code). The gap with vibrations is from one snapshot, so its difference from the gap at rest is noisy. A gap is at Γ. It passes over one filled level for every 20 anions, and up to as many empty ones that are spread over fewer than ten atoms. The optical permittivity is from r²SCAN in VASP.", "check_against_measurements": {"summary": "This method failed its check, against 20 barriers for holes by photoemission on MoS₂ and WS₂ of one or more layers. A change of insulator was 1.31 eV off (root mean square), where 0.5 was allowed and predicting no change gives 1.28. The values were 1.0 eV off, and the worst, one each of TiO₂ and ZnO, 2.5 eV. Three changes of channel on silica were 0.95 eV off, against 0.57. Six conduction edges by internal photoemission were from 0.4 eV too low to 1.4 eV too high. These figures are from before hydrogen was tethered to the anions in the melt. The channel's gap, which the barrier for electrons subtracts, is unchecked, as are the density, the permittivity and the bonds.", "properties": {}}, "caveats": ["By our own rule, a cell is partly crystallised if its cations' strongest Bragg peak is over half a perfect crystal's. Glassy ones have 0.15 to 0.4 of it, and some lie between.", "The hybrid's gaps of these glasses can miss those of real films by about 2 eV either way. Silica's is 9.9 eV against a measured 8.9 (Afanas'ev and Stesmans, 2000)."], "quench_ps": 14.1, "partly_crystallised": false, "density_g_cm3": 2.231, "optical_permittivity_zz": 2.177, "gap_ev": {"r2scan": 5.286, "hse06": 6.396, "dielectric_dependent_pbe0": 9.326, "dielectric_dependent_pbe0_with_vibrations": 8.887}, "cations": {"Al": {"anions_around": 4.0, "median_bond_angstrom": 1.747}, "Si": {"anions_around": 4.0, "median_bond_angstrom": 1.618}}, "largest_force_left_ev_angstrom": 0.037, "structure_from_learned_potential": {"lattice_angstrom": [[11.958, 0.0, 0.0], [0.0, 11.958, 0.0], [0.0, 0.0, 11.958]], "sites_fractional": [["O", 0.9419, 0.7228, 0.2503], ["Al", 0.997, 0.0102, 0.9525], ["O", 0.4081, 0.1508, 0.9347], ["O", 0.7396, 0.1033, 0.128], ["Si", 0.7072, 0.3162, 0.9662], ["O", 0.8457, 0.8482, 0.4087], ["Si", 0.5741, 0.9371, 0.8102], ["O", 0.4927, 0.7778, 0.1434], ["Si", 0.3298, 0.4714, 0.0458], ["O", 0.7057, 0.3622, 0.8366], ["O", 0.823, 0.7202, 0.904], ["Si", 0.6864, 0.5035, 0.3524], ["O", 0.1999, 0.1261, 0.6375], ["Si", 0.3574, 0.9902, 0.4082], ["O", 0.8536, 0.0746, 0.6688], ["O", 0.4596, 0.0047, 0.4909], ["Si", 0.7361, 0.6966, 0.0019], ["Si", 0.2069, 0.0308, 0.0883], ["O", 0.2798, 0.9968, 0.8321], ["Si", 0.166, 0.6656, 0.633], ["O", 0.5192, 0.283, 0.4591], ["O", 0.9581, 0.1039, 0.057], ["O", 0.2451, 0.9469, 0.4679], ["O", 0.5915, 0.5162, 0.2496], ["O", 0.1507, 0.8002, 0.6047], ["Si", 0.5741, 0.9809, 0.561], ["O", 0.8968, 0.852, 0.7296], ["O", 0.8187, 0.5777, 0.6083], ["Si", 0.824, 0.8463, 0.8426], ["O", 0.5968, 0.0678, 0.8384], ["O", 0.6297, 0.6223, 0.7293], ["Si", 0.5513, 0.605, 0.8359], ["O", 0.3318, 0.346, 0.9983], ["O", 0.6248, 0.6208, 0.9608], ["O", 0.3978, 0.3509, 0.277], ["O", 0.1944, 0.2636, 0.255], ["O", 0.606, 0.4147, 0.6506], ["Al", 0.1863, 0.0957, 0.7805], ["Si", 0.1288, 0.8886, 0.5077], ["O", 0.5992, 0.2351, 0.9784], ["O", 0.214, 0.2215, 0.8491], ["Si", 0.2942, 0.2239, 0.9542], ["Si", 0.9325, 0.3188, 0.5148], ["O", 0.2255, 0.4339, 0.3916], ["Al", 0.4645, 0.2286, 0.342], ["Al", 0.7649, 0.1562, 0.6007], ["Si", 0.5282, 0.174, 0.8823], ["O", 0.0614, 0.8419, 0.4018], ["O", 0.92, 0.473, 0.2219], ["O", 0.6394, 0.0968, 0.5713], ["O", 0.69, 0.4102, 0.0576], ["Al", 0.6821, 0.5467, 0.6177], ["O", 0.6218, 0.5099, 0.4747], ["O", 0.6969, 0.8137, 0.0576], ["Si", 0.2037, 0.1416, 0.3099], ["Al", 0.5186, 0.4049, 0.5283], ["O", 0.3298, 0.9585, 0.0605], ["O", 0.7602, 0.6153, 0.1093], ["O", 0.878, 0.9327, 0.9287], ["Al", 0.4439, 0.4997, 0.249], ["Al", 0.303, 0.6663, 0.8671], ["O", 0.9462, 0.3109, 0.3808], ["Si", 0.9454, 0.5746, 0.5665], ["Si", 0.3368, 0.9102, 0.9138], ["O", 0.5376, 0.928, 0.6799], ["O", 0.3822, 0.5757, 0.3538], ["O", 0.5155, 0.2608, 0.7767], ["O", 0.3905, 0.4674, 0.5441], ["O", 0.2807, 0.5608, 0.9653], ["O", 0.5164, 0.4724, 0.8464], ["O", 0.0472, 0.0388, 0.8081], ["O", 0.1877, 0.0396, 0.2236], ["Si", 0.1015, 0.1272, 0.5497], ["Al", 0.6167, 0.5255, 0.0929], ["O", 0.276, 0.7949, 0.9273], ["O", 0.9601, 0.6568, 0.4592], ["O", 0.0415, 0.6151, 0.6521], ["O", 0.1191, 0.9634, 0.0187], ["O", 0.2626, 0.4664, 0.1693], ["Si", 0.9505, 0.7644, 0.3776], ["O", 0.6697, 0.8078, 0.281], ["Al", 0.8609, 0.6052, 0.2259], ["Al", 0.4221, 0.9045, 0.1639], ["O", 0.2336, 0.1582, 0.0564], ["Si", 0.3068, 0.5271, 0.4574], ["O", 0.5706, 0.966, 0.1609], ["Si", 0.8738, 0.3604, 0.2776], ["O", 0.7467, 0.3847, 0.3289], ["O", 0.6453, 0.8878, 0.4905], ["O", 0.7693, 0.6045, 0.3405], ["O", 0.4455, 0.6796, 0.8407], ["Si", 0.8519, 0.1741, 0.0904], ["O", 0.2373, 0.6469, 0.7412], ["O", 0.3371, 0.1274, 0.3602], ["Si", 0.2591, 0.3793, 0.2738], ["O", 0.8201, 0.2474, 0.9806], ["O", 0.4574, 0.5067, 0.0982], ["O", 0.1255, 0.1298, 0.4164], ["O", 0.8074, 0.2855, 0.5554], ["Si", 0.7215, 0.8881, 0.3789], ["O", 0.0144, 0.2256, 0.5718], ["O", 0.7126, 0.0142, 0.3251], ["Al", 0.9558, 0.9827, 0.7012], ["O", 0.8738, 0.2575, 0.1926], ["O", 0.6884, 0.868, 0.8268], ["Si", 0.6146, 0.8312, 0.1611], ["O", 0.2257, 0.6143, 0.5199], ["O", 0.9721, 0.4431, 0.5455], ["O", 0.0497, 0.9924, 0.5687], ["Si", 0.5836, 0.3765, 0.7794], ["O", 0.3812, 0.9213, 0.2982], ["O", 0.5548, 0.1594, 0.2543], ["Si", 0.6477, 0.0713, 0.2193], ["O", 0.4722, 0.9033, 0.8946]]}, "structure_after_r2scan": {"lattice_angstrom": [[11.863, -0.11, 0.15], [-0.11, 12.137, 0.066], [0.15, 0.066, 11.86]], "sites_fractional": [["O", 0.9484, 0.7245, 0.2466], ["Al", 0.9951, 0.0109, 0.9558], ["O", 0.4095, 0.1497, 0.9391], ["O", 0.7409, 0.1101, 0.127], ["Si", 0.7103, 0.3174, 0.9627], ["O", 0.8425, 0.842, 0.4052], ["Si", 0.5723, 0.9392, 0.8115], ["O", 0.486, 0.7812, 0.1438], ["Si", 0.3312, 0.4678, 0.044], ["O", 0.7058, 0.3662, 0.8333], ["O", 0.8222, 0.7237, 0.8994], ["Si", 0.6876, 0.5044, 0.3489], ["O", 0.2013, 0.1264, 0.6372], ["Si", 0.358, 0.9933, 0.4099], ["O", 0.8545, 0.0811, 0.6783], ["O", 0.46, 0.0071, 0.4922], ["Si", 0.7376, 0.6944, 0.0012], ["Si", 0.2035, 0.0293, 0.0911], ["O", 0.2787, 0.9948, 0.8343], ["Si", 0.1643, 0.6665, 0.6333], ["O", 0.5176, 0.2839, 0.4604], ["O", 0.9589, 0.1098, 0.0537], ["O", 0.2437, 0.9494, 0.4713], ["O", 0.593, 0.5139, 0.2467], ["O", 0.147, 0.7988, 0.6038], ["Si", 0.5737, 0.9802, 0.561], ["O", 0.8949, 0.8579, 0.7277], ["O", 0.8175, 0.5731, 0.6029], ["Si", 0.8214, 0.8498, 0.8429], ["O", 0.5961, 0.0691, 0.8346], ["O", 0.6298, 0.6215, 0.7269], ["Si", 0.5513, 0.6037, 0.8367], ["O", 0.3327, 0.3438, 0.9975], ["O", 0.6262, 0.6182, 0.9605], ["O", 0.399, 0.35, 0.2789], ["O", 0.1956, 0.2611, 0.2573], ["O", 0.6014, 0.4172, 0.6497], ["Al", 0.1895, 0.0945, 0.7816], ["Si", 0.125, 0.8904, 0.5105], ["O", 0.6038, 0.2322, 0.9765], ["O", 0.2192, 0.2181, 0.8484], ["Si", 0.2957, 0.2223, 0.9555], ["Si", 0.9356, 0.3197, 0.5141], ["O", 0.2232, 0.4314, 0.3948], ["Al", 0.4661, 0.2289, 0.343], ["Al", 0.7661, 0.1563, 0.6056], ["Si", 0.5303, 0.1736, 0.8821], ["O", 0.0587, 0.847, 0.4032], ["O", 0.9272, 0.4769, 0.2221], ["O", 0.6442, 0.0928, 0.5698], ["O", 0.6907, 0.4077, 0.0558], ["Al", 0.6791, 0.5464, 0.6136], ["O", 0.6196, 0.5102, 0.4718], ["O", 0.6963, 0.8067, 0.0597], ["Si", 0.2043, 0.1402, 0.3113], ["Al", 0.5148, 0.4046, 0.528], ["O", 0.325, 0.9574, 0.0616], ["O", 0.7669, 0.6116, 0.1046], ["O", 0.8757, 0.9331, 0.9309], ["Al", 0.4441, 0.4974, 0.2474], ["Al", 0.3018, 0.6662, 0.8684], ["O", 0.9474, 0.3111, 0.3783], ["Si", 0.9466, 0.5727, 0.5628], ["Si", 0.333, 0.9083, 0.9166], ["O", 0.5342, 0.9279, 0.6819], ["O", 0.3818, 0.5733, 0.3514], ["O", 0.5157, 0.2622, 0.7785], ["O", 0.387, 0.4666, 0.5448], ["O", 0.2814, 0.5565, 0.9644], ["O", 0.5151, 0.4722, 0.8492], ["O", 0.0481, 0.0397, 0.8111], ["O", 0.186, 0.0386, 0.2276], ["Si", 0.101, 0.1284, 0.5525], ["Al", 0.6199, 0.5217, 0.0903], ["O", 0.2734, 0.7922, 0.9297], ["O", 0.9634, 0.6571, 0.4559], ["O", 0.039, 0.6128, 0.652], ["O", 0.1133, 0.9623, 0.0246], ["O", 0.2636, 0.4613, 0.1702], ["Si", 0.9515, 0.7646, 0.3752], ["O", 0.6623, 0.8055, 0.2828], ["Al", 0.8683, 0.6066, 0.2216], ["Al", 0.4206, 0.9072, 0.1626], ["O", 0.2309, 0.1556, 0.0581], ["Si", 0.3048, 0.5257, 0.458], ["O", 0.5734, 0.9649, 0.158], ["Si", 0.8773, 0.3639, 0.2758], ["O", 0.7487, 0.3879, 0.328], ["O", 0.6426, 0.8867, 0.4916], ["O", 0.771, 0.6055, 0.3351], ["O", 0.4468, 0.6786, 0.8433], ["Si", 0.8543, 0.1815, 0.087], ["O", 0.2349, 0.6512, 0.7425], ["O", 0.3371, 0.128, 0.3617], ["Si", 0.2591, 0.3764, 0.2773], ["O", 0.8249, 0.2527, 0.9749], ["O", 0.4594, 0.5031, 0.0953], ["O", 0.1227, 0.1269, 0.418], ["O", 0.8095, 0.284, 0.5582], ["Si", 0.7193, 0.8846, 0.3773], ["O", 0.0185, 0.2295, 0.5717], ["O", 0.7151, 0.0084, 0.3207], ["Al", 0.9543, 0.988, 0.7059], ["O", 0.8765, 0.2657, 0.1872], ["O", 0.6857, 0.8714, 0.8292], ["Si", 0.6107, 0.8299, 0.162], ["O", 0.226, 0.6144, 0.5202], ["O", 0.9747, 0.4439, 0.5406], ["O", 0.0479, 0.9937, 0.5733], ["Si", 0.5821, 0.3786, 0.7802], ["O", 0.3829, 0.9268, 0.2989], ["O", 0.5553, 0.1535, 0.2588], ["Si", 0.649, 0.069, 0.219], ["O", 0.4701, 0.9041, 0.8994]]}, "run_times": ["r²SCAN and HSE06 on the channel in our DFT code, 2 runs (3 to 12 atoms): 17 to 235 s each on 16 vCPUs (AMD EPYC, Intel Xeon).", "melt, quench and vibrations of the glass with PET-MAD, 6 runs (114 atoms): 998 to 3,211 s each on 4 vCPUs (AMD EPYC, Intel Xeon).", "r²SCAN relaxation of the glass in our DFT code, 6 runs (114 atoms): 89 to 119 s each on 16 vCPUs (AMD EPYC).", "levels of the glass in our DFT code, once with HSE06 and twice with dielectric-dependent PBE0, 6 runs (114 atoms): 182 to 553 s each on 16 vCPUs (AMD EPYC).", "melt and quench of the film with PET-MAD, 16 runs (166 atoms): 1,006 to 2,527 s each on 4 vCPUs (AMD EPYC, Intel Xeon).", "relaxation of the sheet on the film with PET-MAD and D3, 16 runs (202 atoms): 273 to 831 s each on 4 vCPUs (AMD EPYC, Intel Xeon).", "r²SCAN+rVV10 relaxation of the stack in our DFT code, 16 runs (202 atoms): 99 to 163 s each on 16 vCPUs (AMD EPYC, Intel Xeon)."]}